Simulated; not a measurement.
{"material": "amorphous Ta₀.₉La₀.₁O₁.₄₆N₀.₆₃ on GaN", "family": "amorphous insulators on GaN and silicon carbide", "design": {"channel": "GaN", "host": "Ta", "guest": "La", "share": 0.1, "nitrogen": 0.3}, "what": "one cell of amorphous Ta₀.₉La₀.₁O₁.₄₆N₀.₆₃", "formula": "La3Ta29N20O47", "method": "Quenched from the melt with the learned potential PET-MAD, which also gave the vibrations, and relaxed with its cell in r²SCAN (our DFT code). The gap with vibrations is from one snapshot, so its difference from the gap at rest is noisy. A gap is at Γ. It passes over one filled level for every 20 anions, and up to as many empty ones that are spread over fewer than ten atoms. The optical permittivity is from r²SCAN in VASP.", "check_against_measurements": {"summary": "Barriers for holes were compared with 18 photoemission values from three groups, mostly of simple oxides on GaN. A change of insulator within one group's values was 0.63 eV off, against 1.03 eV for predicting no change, but among the metal oxides alone it was hardly better than predicting no change. Barriers for electrons failed the same check (1.6 eV off, no better than no change), and oxynitrides, the interface's own dipole and the other properties are unchecked.", "properties": {"barrier for holes": {"bar": "missed, with an error in a change of 0.63 eV, where 0.5 was allowed and predicting no change gives 1.03", "least_change_taken_as_resolved": "0.65 eV"}}, "failed": {"barrier for electrons": "an error in a change of 1.63 eV, against a bar of 0.50 and 1.60 for predicting no change"}}, "known_limit": "Against 12 measured cases on GaN and SiC, ten of this method's conduction edges were within about 0.8 eV, as often high as low. MgO's was about 3 eV too low, and that of an oxide of Al and Ti 1.5 eV too high. So a change in the barrier for electrons between insulators was no better than predicting none.", "caveats": ["By our own rule, a cell is partly crystallised if its cations' strongest Bragg peak is over half a perfect crystal's. Glassy ones have 0.15 to 0.4 of it, and some lie between.", "The hybrid's gaps of these glasses can miss those of real films by about 2 eV either way. Silica's is 9.9 eV against a measured 8.9 (Afanas'ev and Stesmans, 2000), and MgO's barriers on GaN are 2.3 eV for holes and 0.1 for electrons, against a measured 1.2 and 2.8 (Supardan and colleagues, 2019)."], "quench_ps": 14.4, "partly_crystallised": false, "density_g_cm3": 7.832, "optical_permittivity_zz": 5.172, "gap_ev": {"r2scan": 3.037, "hse06": 3.85, "dielectric_dependent_pbe0": 4.162, "dielectric_dependent_pbe0_with_vibrations": 3.889}, "cations": {"La": {"anions_around": 7.333, "median_bond_angstrom": 2.493}, "Ta": {"anions_around": 5.448, "median_bond_angstrom": 1.976}}, "largest_force_left_ev_angstrom": 0.282, "structure_from_learned_potential": {"lattice_angstrom": [[11.353, 0.0, 0.0], [0.0, 11.353, 0.0], [0.0, 0.0, 11.353]], "sites_fractional": [["O", 0.7352, 0.6902, 0.6867], ["Ta", 0.4761, 0.9063, 0.6593], ["Ta", 0.3311, 0.1782, 0.5976], ["O", 0.0513, 0.4279, 0.79], ["N", 0.9312, 0.0472, 0.0823], ["O", 0.6714, 0.3162, 0.9897], ["O", 0.0769, 0.9059, 0.783], ["Ta", 0.6453, 0.6361, 0.8119], ["O", 0.9538, 0.8093, 0.9649], ["N", 0.5684, 0.8842, 0.8056], ["Ta", 0.1875, 0.1332, 0.8861], ["O", 0.4318, 0.3609, 0.8452], ["O", 0.6227, 0.9694, 0.5828], ["O", 0.5026, 0.6638, 0.0805], ["N", 0.2399, 0.1497, 0.7328], ["Ta", 0.0723, 0.4346, 0.6232], ["O", 0.236, 0.4198, 0.6621], ["N", 0.2992, 0.4962, 0.9971], ["Ta", 0.9597, 0.9797, 0.9239], ["O", 0.8802, 0.4669, 0.5909], ["O", 0.7284, 0.1526, 0.1762], ["Ta", 0.8854, 0.6387, 0.6168], ["O", 0.4054, 0.0333, 0.5744], ["O", 0.9003, 0.612, 0.264], ["Ta", 0.7544, 0.5599, 0.3373], ["O", 0.5766, 0.1782, 0.4357], ["O", 0.9378, 0.7977, 0.5759], ["N", 0.0568, 0.1359, 0.2617], ["Ta", 0.6659, 0.014, 0.853], ["O", 0.3705, 0.8472, 0.9925], ["Ta", 0.1383, 0.2828, 0.3349], ["Ta", 0.0168, 0.6593, 0.926], ["N", 0.0239, 0.8655, 0.2478], ["O", 0.5561, 0.5232, 0.723], ["O", 0.7179, 0.4791, 0.1701], ["O", 0.9335, 0.6494, 0.7861], ["O", 0.8245, 0.1675, 0.3764], ["Ta", 0.5448, 0.8108, 0.9861], ["O", 0.688, 0.7301, 0.9521], ["N", 0.1712, 0.2906, 0.9575], ["N", 0.1972, 0.8566, 0.5395], ["Ta", 0.3455, 0.3354, 0.9781], ["Ta", 0.858, 0.3087, 0.4762], ["O", 0.4333, 0.7719, 0.5827], ["O", 0.5994, 0.6286, 0.3215], ["Ta", 0.2386, 0.8519, 0.8916], ["Ta", 0.0031, 0.3252, 0.9164], ["O", 0.4213, 0.4051, 0.3688], ["Ta", 0.6917, 0.0807, 0.4771], ["Ta", 0.0573, 0.8992, 0.6192], ["O", 0.384, 0.7968, 0.346], ["Ta", 0.4822, 0.7037, 0.2369], ["O", 0.0559, 0.5996, 0.5974], ["N", 0.5008, 0.0941, 0.2255], ["Ta", 0.8975, 0.1818, 0.193], ["O", 0.1511, 0.4283, 0.4507], ["O", 0.4349, 0.2986, 0.1119], ["N", 0.7361, 0.4108, 0.4043], ["N", 0.1428, 0.978, 0.9808], ["N", 0.243, 0.2339, 0.469], ["Ta", 0.3221, 0.4136, 0.4953], ["Ta", 0.3551, 0.1196, 0.1526], ["O", 0.33, 0.8998, 0.7635], ["Ta", 0.0865, 0.9945, 0.1673], ["N", 0.0161, 0.1514, 0.8593], ["La", 0.3526, 0.5568, 0.7775], ["O", 0.2581, 0.9912, 0.1883], ["Ta", 0.0403, 0.703, 0.2566], ["Ta", 0.2297, 0.5378, 0.1411], ["O", 0.3268, 0.5821, 0.5303], ["La", 0.5745, 0.3099, 0.2695], ["Ta", 0.9104, 0.1702, 0.7001], ["Ta", 0.2882, 0.7388, 0.4683], ["N", 0.1038, 0.6492, 0.109], ["N", 0.6381, 0.9711, 0.0145], ["N", 0.834, 0.0159, 0.8107], ["O", 0.1601, 0.6762, 0.3673], ["Ta", 0.6349, 0.0095, 0.1888], ["O", 0.8564, 0.2968, 0.813], ["N", 0.9945, 0.2786, 0.5935], ["Ta", 0.7796, 0.4245, 0.0285], ["N", 0.1745, 0.6966, 0.8713], ["N", 0.9082, 0.3035, 0.0732], ["O", 0.9676, 0.3267, 0.3424], ["O", 0.7265, 0.5077, 0.8833], ["La", 0.6344, 0.3342, 0.7676], ["O", 0.4874, 0.6879, 0.8589], ["O", 0.3492, 0.5975, 0.2378], ["O", 0.1613, 0.4096, 0.2176], ["O", 0.585, 0.143, 0.7997], ["O", 0.7004, 0.973, 0.3407], ["O", 0.4275, 0.3164, 0.5993], ["O", 0.3411, 0.1365, 0.9828], ["O", 0.2694, 0.2205, 0.2426], ["O", 0.9896, 0.0461, 0.6014], ["O", 0.553, 0.8482, 0.1765], ["N", 0.7721, 0.1948, 0.5963], ["O", 0.7992, 0.6467, 0.468], ["O", 0.948, 0.5008, 0.9767]]}, "structure_after_r2scan": {"lattice_angstrom": [[11.193, -0.141, 0.173], [-0.141, 11.951, 0.082], [0.173, 0.082, 10.619]], "sites_fractional": [["O", 0.7304, 0.637, 0.6434], ["Ta", 0.4621, 0.9006, 0.642], ["Ta", 0.3822, 0.179, 0.5716], ["O", 0.0427, 0.4036, 0.8102], ["N", 0.95, 0.0713, 0.0658], ["O", 0.658, 0.3297, 0.0362], ["O", 0.0848, 0.8987, 0.7765], ["Ta", 0.6357, 0.6077, 0.7908], ["O", 0.9399, 0.8309, 0.9746], ["N", 0.5679, 0.88, 0.7878], ["Ta", 0.2237, 0.1291, 0.8836], ["O", 0.373, 0.3804, 0.9122], ["O", 0.6268, 0.9851, 0.5863], ["O", 0.4983, 0.6617, 0.0778], ["N", 0.3135, 0.1627, 0.7381], ["Ta", 0.0811, 0.424, 0.6261], ["O", 0.2408, 0.4196, 0.6793], ["N", 0.2662, 0.5226, 0.0505], ["Ta", 0.9717, 0.9842, 0.9099], ["O", 0.8972, 0.455, 0.5961], ["O", 0.7409, 0.1301, 0.1321], ["Ta", 0.907, 0.6261, 0.621], ["O", 0.4001, 0.02, 0.5469], ["O", 0.8369, 0.6896, 0.2182], ["Ta", 0.7503, 0.5761, 0.3332], ["O", 0.5487, 0.1823, 0.4584], ["O", 0.9381, 0.7828, 0.5707], ["N", 0.0334, 0.1419, 0.2832], ["Ta", 0.675, 0.0058, 0.8172], ["O", 0.3808, 0.8373, 0.9917], ["Ta", 0.1304, 0.2765, 0.3542], ["Ta", 0.999, 0.6851, 0.9565], ["N", 0.0166, 0.881, 0.264], ["O", 0.5229, 0.4988, 0.7435], ["O", 0.7246, 0.4925, 0.1792], ["O", 0.928, 0.6579, 0.7915], ["O", 0.7742, 0.2216, 0.3346], ["Ta", 0.5578, 0.8026, 0.9645], ["O", 0.6896, 0.7084, 0.9257], ["N", 0.1718, 0.2605, 0.9777], ["N", 0.1964, 0.8299, 0.5329], ["Ta", 0.2842, 0.3575, 0.067], ["Ta", 0.8527, 0.3268, 0.4709], ["O", 0.4382, 0.772, 0.5565], ["O", 0.6011, 0.6468, 0.3488], ["Ta", 0.2394, 0.8528, 0.9041], ["Ta", 0.0021, 0.2761, 0.9058], ["O", 0.4334, 0.4153, 0.3592], ["Ta", 0.6811, 0.0934, 0.4692], ["Ta", 0.0588, 0.8883, 0.6045], ["O", 0.3787, 0.8098, 0.3249], ["Ta", 0.4879, 0.7098, 0.24], ["O", 0.0745, 0.5841, 0.6167], ["N", 0.5118, 0.0811, 0.2242], ["Ta", 0.8905, 0.1934, 0.1866], ["O", 0.1658, 0.4284, 0.452], ["O", 0.4273, 0.2847, 0.1228], ["N", 0.7338, 0.4357, 0.421], ["N", 0.1527, 0.978, 0.9857], ["N", 0.2655, 0.2437, 0.4713], ["Ta", 0.3411, 0.4195, 0.5044], ["Ta", 0.3637, 0.12, 0.1595], ["O", 0.3253, 0.8964, 0.7559], ["Ta", 0.0819, 0.0087, 0.1819], ["N", 0.0555, 0.1294, 0.8177], ["La", 0.3238, 0.5572, 0.8229], ["O", 0.2497, 0.0101, 0.2181], ["Ta", 0.99, 0.7243, 0.2833], ["Ta", 0.1943, 0.5623, 0.2052], ["O", 0.332, 0.5804, 0.5329], ["La", 0.5908, 0.3174, 0.2597], ["Ta", 0.9369, 0.1473, 0.6652], ["Ta", 0.2904, 0.7227, 0.4506], ["N", 0.0683, 0.6568, 0.1371], ["N", 0.6555, 0.9565, 0.989], ["N", 0.8523, 0.0093, 0.7794], ["O", 0.1403, 0.6677, 0.3628], ["Ta", 0.6446, 0.0004, 0.1733], ["O", 0.87, 0.2473, 0.8003], ["N", 0.0161, 0.274, 0.5602], ["Ta", 0.787, 0.4372, 0.0259], ["N", 0.1624, 0.7067, 0.8955], ["N", 0.9086, 0.3166, 0.0606], ["O", 0.9615, 0.3412, 0.3292], ["O", 0.7156, 0.4826, 0.8692], ["La", 0.5538, 0.3199, 0.8365], ["O", 0.4891, 0.6869, 0.8342], ["O", 0.3443, 0.612, 0.2782], ["O", 0.1588, 0.4037, 0.221], ["O", 0.599, 0.1377, 0.7908], ["O", 0.7214, 0.992, 0.3349], ["O", 0.4484, 0.3291, 0.6032], ["O", 0.3656, 0.0956, 0.9883], ["O", 0.2446, 0.2268, 0.2241], ["O", 0.0205, 0.0365, 0.5626], ["O", 0.5778, 0.8398, 0.1698], ["N", 0.7935, 0.182, 0.5663], ["O", 0.8943, 0.6245, 0.4243], ["O", 0.9122, 0.5463, 0.9995]]}, "run_times": ["r²SCAN and HSE06 on the channel's crystal in our DFT code (4 atoms): 11 s on 16 vCPUs (Intel Xeon).", "melt, quench and vibrations of the glass with PET-MAD, 6 runs (99 atoms): 2,237 to 3,232 s each on 4 vCPUs (AMD EPYC).", "r²SCAN relaxation of the glass in our DFT code, 6 runs (99 atoms): 227 to 2,453 s each on 16 vCPUs (AMD EPYC, Intel Xeon).", "levels of the glass in our DFT code, once with HSE06 and twice with dielectric-dependent PBE0, 6 runs (99 atoms): 303 to 425 s each on 16 vCPUs (Intel Xeon).", "melt and quench of the insulator on the channel with PET-MAD, 10 runs (281 atoms): 1,267 to 1,944 s each on 16 vCPUs (AMD EPYC).", "r²SCAN relaxation of the stack in our DFT code, 10 runs (371 atoms): 346 to 812 s each on 16 vCPUs (AMD EPYC, Intel Xeon)."]}